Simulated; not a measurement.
{"formula": "Ca8Al", "space_group": "I4/mmm", "property": "electric field gradients and quadrupole couplings", "method": {"name": "r²SCAN", "program": "dft", "known_error": "In our tests on 74 crystals, 83 quadrupole couplings of various elements lay typically 10% from the measured ones, and within 25% four times in five, though small ones can be far off."}, "notes": ["The gradients are for atoms at rest. Vzz is the tensor's principal value of largest size. A coupling is the size of eQVzz/h, for the isotope's tabulated quadrupole moment Q (Stone, IAEA, INDC(NDS)-0833, 2021). A site's number counts its element's sites in the structure's order."], "caution": "Some of these results are doubtful; see the notes after them.", "structure": {"cell": {"a": 11.253, "c": 5.343}, "sites": [["Ca", "8h", 0.3455, 0.3455, 0], ["Ca", "8i", 0.3214, 0, 0], ["Al", "2a", 0, 0, 0]], "relaxed_in": "r²SCAN", "starting_structure": "a calculated one from the Alexandria database"}, "values": {"sites": {"Ca1": {"Vzz_1e21_V_per_m2": 0.69, "asymmetry": 0.47, "isotope": "43Ca", "quadrupole_coupling_size_MHz": 0.68, "highest_NQR_line_MHz": 0.142}, "Ca2": {"Vzz_1e21_V_per_m2": 0.19, "asymmetry": 0.08, "isotope": "43Ca", "quadrupole_coupling_size_MHz": 0.19, "highest_NQR_line_MHz": 0.041}, "Al": {"Vzz_1e21_V_per_m2": -1.3, "asymmetry": 0.0, "Vzz_axis": "along c", "isotope": "27Al", "quadrupole_coupling_size_MHz": 4.62, "highest_NQR_line_MHz": 1.38}}}, "ground_state": {"method": "r²SCAN", "program": "dft", "energy_above_hull_meV_per_atom": 68, "magnetic_order": "none"}, "notes_on_the_results": {"notes": ["By Löwdin's projections, Al's p orbital along the axis of Vzz holds 1.06 electrons, and the two across it 0.96 each on average. These counts move charge from anions to cations, so they compare only between sites with like neighbours, and to about 0.03 electron. In our tests an imbalance of under 0.2 electron followed the gradient poorly.", "At Ca1 and Ca2, a coarser mesh of k-points may change the gradient by up to a quarter, or by 0.04 × 10²¹ V/m² where it is small."]}, "run_times": {"this_property": ["r²SCAN single point with electric field gradients, 2 runs (9 atoms): 6 s (648 k-points) and 15 s (1,215 k-points) on 16 vCPUs (AMD EPYC).", "r²SCAN single point (9 atoms, 320 k-points): 13 s on 4 vCPUs (AMD EPYC).", "Together these used 6.5 vCPU-minutes."]}}